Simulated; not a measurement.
{"formula": "Cs3GeF7", "space_group": "P4/mbm", "property": "relaxed structure and formation energy", "method": {"name": "r²SCAN", "program": "dft", "known_error": "On oxides and halides in our tests, it missed measured formation enthalpies by 0.07 eV per atom and volumes by 1% on average. Its competing phases and elements may have used one too. Put on one zero, their energies agreed within 0.13 meV per atom in nine of ten, but about one magnetic run in fifty ended in another state."}, "notes": ["A learned potential took the relaxation's first steps, and DFT finished it. No distortion of lower symmetry was looked for, except any that an order of spins or orbitals brings, so the crystal may be unstable against one.", "The hull is built from a list of measured and predicted phases of these elements, in the same method. Most of those were relaxed by a learned potential and then loosely by DFT, which in a few left the potential's cell as it was.", "A label such as Cs1 counts that element's sites, in the structure's order.", "The formation energy is relative to bcc Cs, diamond Ge and F₂ molecules.", "Our list of phases has no other structure of this formula, so none was compared.", "The gap of a halide in r²SCAN is typically 25 to 35% too narrow, by our tests."], "values": {"formation_energy_eV_per_atom": -2.994, "energy_above_hull_meV_per_atom": 0, "cohesive_energy_eV_per_atom": 4.09, "band_gap_eV": 5.66, "gap_is_direct": true, "least_direct_gap_eV": 5.66, "density_g_per_cm3": 4.6, "volume_Å3_per_atom": 19.84, "magnetic_order": "none", "dimensions_of_bonding": 3, "is_polar": false, "nearest_neighbours_Å": {"Ge–F": 1.8, "Cs–F": 3.0}, "neighbours": {"Cs1": "14 F (2 at 3.13, 4 at 3.17 and 8 at 3.63 Å)", "Cs2": "10 F at 3.00 to 3.19 Å", "Ge": "6 F (2 at 1.80 and 4 at 1.81 Å) [GeF₆ octahedron]", "F1": "6 Cs (4 at 3.03 and 2 at 3.13 Å)", "F2": "1 Ge at 1.80 Å and 4 Cs (2 at 3.16 and 2 at 3.17 Å)", "F3": "1 Ge at 1.81 Å and 5 Cs (1 at 3.00, 2 at 3.19 and 2 at 3.63 Å)"}, "shortest_distances_of_other_pairs_Å": {"Cs–Ge": 3.87}, "lowest_mixture_of_other_formulas": [{"formula": "Cs2GeF6", "space_group": "Fm-3m", "share_of_atoms": 0.818, "formation_energy_eV_per_atom": -3.017, "structure_is_from": "the Materials Project"}, {"formula": "CsF", "space_group": "Fm-3m", "share_of_atoms": 0.182, "formation_energy_eV_per_atom": -2.856, "structure_is_from": "the Materials Project"}], "energy_above_that_mixture_meV_per_atom": -7}, "measured": ["Measured at an unlisted temperature: a = 8.402 Å and c = 6.253 Å (Averdunk and Hoppe, Journal of the Less-Common Metals 146, 137, 1989; COD 1529575). The relaxed volume is 1.1% smaller. In the measured cell, the relaxed fractional coordinates put every atom within 0.05 Å of its measured place.", "Measured: volume 20.06 Å³/atom (diffraction)."], "structure": {"cell": {"a": 8.349, "c": 6.26}, "sites": [["Cs", "2a", 0, 0, 0], ["Cs", "4h", 0.1924, 0.6924, 0.5], ["Ge", "2d", 0, 0.5, 0], ["F", "2b", 0, 0, 0.5], ["F", "4g", 0.1527, 0.6527, 0], ["F", "8k", 0.3924, 0.8924, 0.2054]], "relaxed_in": "r²SCAN", "before_relaxation": {"source": "a measured one from the Crystallography Open Database", "space_group": "P4/mbm", "cell": {"a": 8.402, "c": 6.253}, "sites": [["Cs", "2a", 0, 0, 0], ["Cs", "4h", 0.1966, 0.6966, 0.5], ["Ge", "2d", 0, 0.5, 0], ["F", "2b", 0, 0, 0.5], ["F", "4g", 0.1497, 0.6497, 0], ["F", "8k", 0.3957, 0.8957, 0.2042]]}}, "notes_on_the_results": {"notes": ["The relaxed crystal is itself among the listed phases, one from the Materials Project, and the Materials Project or the COD lists a sample in its space group.", "No moments survive from a start with parallel spins.", "The band gap is direct, at Γ."]}, "run_times": {"relaxation_and_ground_state": ["r²SCAN single point, 2 runs (22 atoms): 21 s (24 k-points, spin-polarised) and 22 s (96 k-points) on 4 vCPUs (AMD EPYC).", "r²SCAN relaxation (22 atoms, 24 k-points, 4 steps): 26 s on 4 vCPUs (AMD EPYC).", "r²SCAN single point with band energies (22 atoms, 24 k-points, bands at 58 k-points): 15 s on 16 vCPUs (AMD EPYC).", "r²SCAN single point with band energies (22 atoms, 24 k-points, bands at 5 k-points): 15 s on 4 vCPUs (AMD EPYC).", "Together these used 9.6 vCPU-minutes."]}}